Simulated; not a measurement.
{"property": "core-level binding energies and their shifts (XPS)", "surface": "Ru(0001), with a quarter layer of O in hcp hollows (2×2)", "species": "What this step leaves on the surface.", "step": "Dissociative adsorption, on Ru(0001), with a quarter layer of O in hcp hollows (2×2): TiCl₄ dissociates at its bond to Cl", "equation": "TiCl₄ → TiCl₃* + Cl*", "notation": "A star marks what is bound to the surface.", "molecules": ["TiCl₄, titanium tetrachloride"], "structure_from": "r²SCAN+rVV10 in our DFT code relaxed it, after a search with a learned potential. Nothing here shows that the step occurs, and the product may have lower forms.", "series": ["Core levels after a step on several surfaces: TiCl₄ dissociates at its bond to Cl, changing the surface", "Core levels after a step on Ru(0001), with a quarter layer of O in hcp hollows (2×2): MCl₄ dissociates at its bond to Cl, changing the central atom M", "Core levels after a step on Ru(0001), with a quarter layer of O in hcp hollows (2×2): TiL₄ dissociates at its bond to L, changing the ligand L"], "slab": "The slab was cut from the bulk crystal, with 4 atomic layers. The lowest 2 are held at the bulk's places. Here its cell has 64 Ru, 4 O, Ti and 4 Cl in all, on 1.01 nm², which makes 0.99 of the added species per nm².", "definition": "A binding energy is the energy that takes one electron out of that atom's core shell, with the other electrons relaxed and the nuclei held, as in the main line of an X-ray photoelectron spectrum (XPS). It counts from the Fermi level. For a shift from a gas, the clean face's work function is added. A shift is this line less the other, so that a positive one is a higher binding energy. Its initial-state part is the change in the depth of the shell's Kohn–Sham level without a hole, and its final-state part is the rest, which is negative where the hole is better screened. Satellites, multiplets and vibrations are left out.", "method": "Plane-wave PAW DFT in VASP 6.6.1, in r²SCAN, RPBE and PBEsol, all on that one structure, with a cutoff of 450 eV, real-space projectors, Gaussian smearing of 0.15 eV, a shifted 3×3 mesh, and the Coulomb kernel cut off across the vacuum. The PAW files are Ru, O, Ti_sv and Cl_GW. Each energy is the difference of two self-consistent total energies, with and without the hole (ΔSCF). The hole is spherical and has no spin, and the rest of the core is frozen. The runs have no spin. The electron goes to the Fermi level. Our own classical correction, for a charge and its mirror image with the calculated dipole, takes out the repulsion of the hole's periodic images. Charges are Bader's, from critic2, and count the hole's own. They're only a rough guide to a shift, since a hole makes its atom's basin swell, and the border between two atoms of one element moves easily. So a species' gain of Bader electrons overstates what the hole draws from the slab, most of all where its atom is bonded to the surface. A bond here is a distance within about 0.4 Å of the sum of two covalent radii.", "scale": "The calculation gives only differences, so each functional is made to match one measured line of each element, which no shift depends on: Ti 2p3/2 at 453.8 eV from the Fermi level in titanium (as given by the X-Ray Data Booklet); Cl 2p3/2 at 207.39 eV in HCl gas (as given by Beach, 1985); Ru 3d5/2 at 280 eV from the Fermi level in ruthenium (as given by the X-Ray Data Booklet); O 1s at 539.9 eV in H2O gas (as given by Ozaki et al., 2016).", "known_errors": "Our lab check was on faces of metals, clean and with atoms or small molecules. r²SCAN missed 19 measured shifts of the substrate's own top atoms by 0.07 eV on average, or 20% of their mean size (RPBE by 0.06 eV and PBEsol by 0.06 eV), and by 0.1 at most, and had the right sign in 15 of the 15 of 0.2 eV or more. It missed 34 binding energies by 0.20 eV on average, or 0.05% (RPBE by 0.26 eV and PBEsol by 0.27 eV), and by 0.7 at most. In a change of those from one species or surface to another it missed by 0.29 eV, or 23% of the changes' mean size. That met our own marks. It had no case like this one, with such a species on this sort of substrate, so these values' errors may be larger. A transition metal's own line in a compound is less sure: r²SCAN missed 6 measured shifts of Ti, Cr, Fe and Co between gases by 0.45 eV on average, or 18% (HSE06 by 0.30 eV). The scale of Ti is set in a metallic crystal, and carries over to other materials less well. On such scales r²SCAN's binding energies of gases were off from measurements by -0.1 to +0.1 eV for Sn, -1.2 to -0.3 eV for Ti, -1.1 to -0.3 eV for Cr, +0.3 to +0.4 eV for Fe and +0.2 to +0.9 eV for Co (at most 0.3%), and no other element was tested. A distance between such a line and another element's has that error too, and shifts between like compounds should be surer. On the molecules by which we chose the PAW files, r²SCAN's shifts differed on average from those of all-electron PySCF, whose whole core relaxes, by 0.09 eV for Ti (3%; 3 molecules; 0.10 eV in the final-state part alone), 0.09 eV for Cl (3%; 7 molecules; 0.03 eV in the final-state part alone), 0.34 eV for Ru (5%; 3 molecules; 0.07 eV in the final-state part alone) and 0.03 eV for O (2%; 8 molecules; 0.05 eV in the final-state part alone). In tests on Al, Cu or Ru, a line moved by 0.02 eV on average and 0.07 at most with the holes twice as far apart, at the same coverage (6 holes, in PBEsol); by 0.01 eV on average and 0.02 at most with a finer k-mesh (6 holes, in PBEsol); by 0.04 eV on average and 0.14 at most with a cutoff of 600 eV and exact projectors (6 holes, in r²SCAN). At the top of a tall species the holes' distance moved one by 0.11 eV. No thicker slab of a metal was tested. No shift of a surface species from a free molecule was checked against measurements, and such a one also has the error of the face's vacuum level. The lines are for this coverage, and include the field of the species in the other cells. In three PBEsol tests outside metals, a quarter of the coverage moved a line by 0.14 to 0.37 eV, or 14 to 27% of the species' change to the vacuum level. A line also depends on its structure: bonds 0.02 Å shorter moved one molecule's Hf 4f by 0.22 eV.", "substrate": {"about": "Its own lines are of a hole in a supercell of 96 atoms of the bulk crystal, at the slab's calculated lattice. The scales' crystals have lattices of their own, so even a pure metal's line can differ a little from the one that sets its scale.", "binding_energy_eV": {"Ru 3d5/2": {"r²SCAN": 279.99, "RPBE": 280.0, "PBEsol": 279.99}}, "clean_face's_work_function_eV": {"r²SCAN": 5.21, "RPBE": 5.02, "PBEsol": 5.3}, "work_function_with_the_species_in_r²SCAN_eV": 5.61}, "lines": [{"line": "Ti 2p3/2", "atom": "Ti1", "which_is": "Ti in Cl3Ti, bonded to 3 Cl, and to 2 O and Ru of the surface", "atoms_like_it_with_itself": 1, "bond_lengths_ang": {"Cl": [2.21, 2.46, 2.48], "surface O": [1.83, 1.88], "surface Ru": [2.66]}, "height_over_the_clean_face's_outermost_heavy_atom_ang": 1.4, "doubt": "So cases with and without spin compare poorly.", "binding_energy_eV": {"RPBE": 455.43, "PBEsol": 455.38}, "shifts": [{"from": "free TiCl4's Ti bonded to 4 Cl", "eV": {"RPBE": -4.14, "PBEsol": -3.87}, "initial-state_part_in_r²SCAN_eV": -0.6, "final-state_part_in_r²SCAN_eV": -3.57}], "in_r²SCAN": {"bader_charge_without_and_with_the_hole_e": [2.05, 1.69], "species'_gain_of_bader_electrons_with_the_hole": 1.21, "correction_for_the_hole's_images_already_included_eV": 0.0}}, {"line": "Cl 2p3/2", "atom": "Cl2", "which_is": "Cl, bonded to 3 Ru of the surface", "atoms_like_it_with_itself": 1, "bond_lengths_ang": {"surface Ru": [2.43, 2.47, 2.53]}, "height_over_the_clean_face's_outermost_heavy_atom_ang": 0.8, "binding_energy_eV": {"r²SCAN": 198.58, "RPBE": 198.66, "PBEsol": 198.73}, "shifts": [{"from": "free TiCl4's Cl bonded to Ti", "eV": {"r²SCAN": -2.23, "RPBE": -2.23, "PBEsol": -2.0}, "initial-state_part_in_r²SCAN_eV": 0.67, "final-state_part_in_r²SCAN_eV": -2.9}], "in_r²SCAN": {"bader_charge_without_and_with_the_hole_e": [-0.4, 0.01], "species'_gain_of_bader_electrons_with_the_hole": 0.64, "correction_for_the_hole's_images_already_included_eV": 0.0}}, {"line": "Cl 2p3/2", "atom": "Cl3", "which_is": "Cl in Cl3Ti, bonded to Ti, and to Ru of the surface", "atoms_like_it_with_itself": 2, "bond_lengths_ang": {"Ti": [2.48], "surface Ru": [2.43]}, "height_over_the_clean_face's_outermost_heavy_atom_ang": 1.3, "binding_energy_eV": {"r²SCAN": 198.17, "RPBE": 198.21, "PBEsol": 198.27}, "shifts": [{"from": "free TiCl4's Cl bonded to Ti", "eV": {"r²SCAN": -2.64, "RPBE": -2.68, "PBEsol": -2.46}, "initial-state_part_in_r²SCAN_eV": -0.24, "final-state_part_in_r²SCAN_eV": -2.4}], "in_r²SCAN": {"bader_charge_without_and_with_the_hole_e": [-0.55, -0.01], "species'_gain_of_bader_electrons_with_the_hole": 0.6, "correction_for_the_hole's_images_already_included_eV": -0.01}}, {"line": "Cl 2p3/2", "atom": "Cl4", "which_is": "Cl in Cl3Ti, bonded to Ti", "atoms_like_it_with_itself": 1, "bond_lengths_ang": {"Ti": [2.21]}, "height_over_the_clean_face's_outermost_heavy_atom_ang": 3.6, "binding_energy_eV": {"r²SCAN": 198.1, "RPBE": 198.14, "PBEsol": 198.13}, "shifts": [{"from": "free TiCl4's Cl bonded to Ti", "eV": {"r²SCAN": -2.71, "RPBE": -2.75, "PBEsol": -2.6}, "initial-state_part_in_r²SCAN_eV": -0.79, "final-state_part_in_r²SCAN_eV": -1.92}], "in_r²SCAN": {"bader_charge_without_and_with_the_hole_e": [-0.56, 0.04], "species'_gain_of_bader_electrons_with_the_hole": 0.75, "correction_for_the_hole's_images_already_included_eV": -0.17}}, {"line": "Ru 3d5/2", "atom": "Ru5", "which_is": "surface Ru bonded to O and 9 Ru, and to Cl of the species", "atoms_like_it_with_itself": 3, "bond_lengths_ang": {"O": [2.0], "Ru": "2.59 to 2.85", "species Cl": [2.47]}, "height_over_the_clean_face's_outermost_heavy_atom_ang": -1.1, "binding_energy_eV": {"r²SCAN": 280.21, "RPBE": 280.19, "PBEsol": 280.2}, "shifts": [{"from": "the substrate's own line", "eV": {"r²SCAN": 0.21, "RPBE": 0.2, "PBEsol": 0.21}, "initial-state_part_in_r²SCAN_eV": 0.28, "final-state_part_in_r²SCAN_eV": -0.07}], "in_r²SCAN": {"bader_charge_without_and_with_the_hole_e": [0.36, 0.03], "range_of_the_like_atoms'_initial-state_shifts_from_this_one_eV": [-0.2, 0.06], "correction_for_the_hole's_images_already_included_eV": 0.0}}, {"line": "O 1s", "atom": "O6", "which_is": "surface O bonded to 3 Ru, and to Ti of the species", "atoms_like_it_with_itself": 2, "bond_lengths_ang": {"Ru": [2.17, 2.22, 2.22], "species Ti": [1.83]}, "height_over_the_clean_face's_outermost_heavy_atom_ang": 0.4, "binding_energy_eV": {"r²SCAN": 530.2, "RPBE": 530.24, "PBEsol": 530.46}, "in_r²SCAN": {"bader_charge_without_and_with_the_hole_e": [-1.01, -0.72], "range_of_the_like_atoms'_initial-state_shifts_from_this_one_eV": [0.0, 0.25], "correction_for_the_hole's_images_already_included_eV": 0.0}}, {"line": "Ru 3d5/2", "atom": "Ru7", "which_is": "surface Ru bonded to 2 O and 9 Ru, and to Ti of the species", "atoms_like_it_with_itself": 1, "bond_lengths_ang": {"O": [2.15, 2.22], "Ru": "2.53 to 2.80", "species Ti": [2.66]}, "height_over_the_clean_face's_outermost_heavy_atom_ang": -1.3, "binding_energy_eV": {"r²SCAN": 279.96, "RPBE": 279.99, "PBEsol": 280.0}, "shifts": [{"from": "the substrate's own line", "eV": {"r²SCAN": -0.04, "RPBE": -0.01, "PBEsol": 0.01}, "initial-state_part_in_r²SCAN_eV": 0.02, "final-state_part_in_r²SCAN_eV": -0.06}], "in_r²SCAN": {"bader_charge_without_and_with_the_hole_e": [0.24, -0.07], "correction_for_the_hole's_images_already_included_eV": 0.0}}, {"line": "Ru 3d5/2", "atom": "Ru8", "which_is": "surface Ru bonded to 9 Ru, and to Cl of the species", "atoms_like_it_with_itself": 2, "bond_lengths_ang": {"Ru": "2.58 to 2.73", "species Cl": [2.44]}, "height_over_the_clean_face's_outermost_heavy_atom_ang": -1.2, "binding_energy_eV": {"r²SCAN": 279.6, "RPBE": 279.65, "PBEsol": 279.67}, "shifts": [{"from": "the substrate's own line", "eV": {"r²SCAN": -0.39, "RPBE": -0.35, "PBEsol": -0.32}, "initial-state_part_in_r²SCAN_eV": -0.36, "final-state_part_in_r²SCAN_eV": -0.03}], "in_r²SCAN": {"bader_charge_without_and_with_the_hole_e": [0.12, -0.18], "range_of_the_like_atoms'_initial-state_shifts_from_this_one_eV": [0.0, 0.06], "correction_for_the_hole's_images_already_included_eV": 0.0}}], "agreement_of_the_functionals": {"shifts_whose_sign_they_agree_on": 6, "shifts_whose_sign_they_disagree_on": 0, "other_shifts_within_0.1_eV_of_zero_in_one_or_more": 1, "their_mean_span": "0.15 eV, or 8% of the shifts' mean size"}, "clean_face's_top_atoms'_binding_energies_in_r²SCAN_eV": ["O bonded to 3 Ru, 0.0 Å deep: 530.12", "Ru bonded to O and 9 Ru, 1.1 Å deep: 280.10", "Ru bonded to 9 Ru, 1.2 Å deep: 279.49", "Ru bonded to 12 Ru, 3.2 Å deep: 280.20"], "structure": {"about": "In Å, with z along the outward normal. The atoms with lines are numbered, and the rest of the species and the slab's nearest atoms follow.", "cell_ang": [[10.788, 0.0, 0.0], [-5.394, 9.343, 0.0], [0.0, 0.0, 22.0]], "atoms": ["Ti1 0.00 0.00 0.00", "Cl2 4.15 -0.79 -0.57", "Cl3 1.16 -2.19 -0.16", "Cl4 0.07 0.02 2.21", "Ru5 4.06 -2.30 -2.53", "O6 -1.31 -0.80 -1.01", "Ru7 -0.03 -0.04 -2.66", "Ru8 -1.32 2.31 -2.59", "Cl -1.21 2.13 -0.16", "O 1.28 0.76 -1.16", "O 4.07 -3.98 -1.44", "Ru -2.63 -0.08 -2.56", "Ru -1.38 -2.34 -2.60", "Ru 5.36 -0.04 -2.53", "Ru 1.31 -2.37 -2.58", "Ru -1.36 0.74 -4.67", "Ru 2.76 -0.03 -2.54", "Ru -0.01 -1.59 -4.68", "Ru 1.37 0.77 -4.66", "Ru 0.03 3.11 -4.64", "Ru -2.71 3.11 -4.62", "Ru 5.39 -1.57 -4.63", "Ru 2.71 -1.58 -4.63", "Ru 4.05 -3.92 -4.67", "Ru 1.37 2.38 -2.56", "Ru 0.12 4.59 -2.54", "Ru -2.77 4.60 -2.55", "Ru 6.79 -2.41 -2.62", "Ru -4.05 2.43 -2.55", "O -4.01 0.81 -1.44"]}, "run_times": ["the ground state of a slab in VASP, in PBEsol and then RPBE and then r²SCAN (73 atoms): 2,100 s on 16 vCPUs (AMD EPYC).", "a core hole of a slab in VASP, in PBEsol and then RPBE and then r²SCAN, 8 runs (73 atoms): 1,235 to 3,016 s each on 16 vCPUs (AMD EPYC, Intel Xeon)."]}